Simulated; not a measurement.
{"step": "SiH3Cl* → SiH3* + Cl*", "face": "IrSi(011)", "about": "Part of a network of reactions for the thermal atomic layer deposition of IrSi on itself. The slab was cut from the crystal at rev-vdW-DF2's lattice (a = 5.556, b = 3.295, c = 6.265 Å), and is 7.4 Å thick, with its lowest 50% of atoms held and Si outermost. In rev-vdW-DF2 it had the lowest surface energy, by only 1 to 3%, of 38 endings of 9 low-index faces that aren't polar, each in its smallest cell, at chemical potentials midway between those of the film's equilibria with its two neighbouring solids. In rev-vdW-DF2's tests of this slab with Cl, CO and an adatom, a finer k-mesh than the energies' moved an energy of adsorption by up to 0.03 eV (1.6%), and more held layers by 0.07 eV (4.1%), where the percentages are of those energies' mean size.", "method": "Plane-wave PAW DFT in our DFT code. rev-vdW-DF2 made the structures and vibrations, from starts that learned potentials proposed, and r²SCAN+rVV10, optB88-vdW and RPBE are single points on those structures. optB88-vdW is close kin to rev-vdW-DF2, so their agreement shows little, and RPBE has no dispersion, so it binds large fragments too weakly. A star marks what is adsorbed. Each fragment is alone in its cell on a clean face, where a film that grows is crowded and rough. Energies are electronic, with no zero-point energy unless they say so. The slab is Ir48Si48, with its lowest 48 atoms held, in a cell of 1.57 nm² by 25 Å, with a dipole correction. Its k-mesh is 2×2 shifted for structures and 2×2 shifted for energies, which are extrapolated from a Gaussian smearing of 0.2 eV. Each energy had a search for lower electronic states. rev-vdW-DF2's also tested for a magnet, and the other methods have spin only where it found one. Wavenumbers are with the slab held still, so by the reduced mass the stretch of a bond to one of its atoms is too low, by up to about half where that atom is much the lighter. Reactants and products are each at their lowest found, and apart, from runs that aren't among those timed here. For a metal complex that any cycle doses, a whole silane, H2, O2, O3 and N2O, that is only among the forms in which it lands from the gas. Free molecules and solids were relaxed in rev-vdW-DF2 too, in cells and meshes of their own, and each method has one cutoff for them and the slab. Atoms count as bonded within 1.22 times the sum of their covalent radii plus 0.1 Å, and hollows of different stacking aren't told apart.", "search": "The learned potential PET-MAD began 18 scans and 40 guesses with the bonds half made, and refined the lowest, which it also tried at 24 other places. Another learned potential climbed from 32 copies of the lowest tops. DFT tried 2 of the lowest paths, and a lower one may exist. Moves between sites and conformers are taken to be faster than the step. One calculator jumped between all these structures, which is the likely cause of any warning on its trajectory's energy.", "known_errors": ["Against 15 barriers of small molecules on Ru, Rh, Ir and NiAl, derived from measurements (three are those of functionals that match molecular beams, one of them RPBE), the mean absolute error was 0.41 eV (46% of the mean size) in rev-vdW-DF2, 0.50 (55%) in r²SCAN+rVV10, 0.35 (39%) in optB88-vdW and 0.16 (18%) in RPBE. On average rev-vdW-DF2 put the 7 from the gas 0.56 eV (77%) too low, the 5 splittings on the surface 0.29 eV (31%) too low and the 3 recombinations 0.28 eV (22%) too high. In rev-vdW-DF2, 29 differences between them of over 0.2 eV (0.87 on average) were 58% off, and 86% had the right sign. So rev-vdW-DF2 missed our pass mark (0.2 eV and 25%, with differences under 50% off and 85% right in sign). RPBE met it. Trends between faces are barely tested. No measured case had a halogen, a precursor or a large ligand, or was on Mo or a silicide.", "A random 162 steps were searched again on PET-MAD alone, about three times as hard and from another seed. In rev-vdW-DF2 its top was over 0.1 eV lower (about 14% of a typical barrier) in 24, and that much higher in 11. Only 10 of the lower ones were converged saddles that lead to the products, and those were at most 0.5 eV lower.", "As a test of the program alone, VASP made r²SCAN+rVV10 single points on the same structures for 1099 steps of smaller fragments without spin. Its barriers differed from our DFT code's by a mean 0.004 eV (0.6% of their mean size), and by at most 0.03."], "outcome": "On the lowest proposed path DFT found no saddle, and its start relaxed straight to the products. The top is no stationary point: DFT relaxed it with its reacting coordinates held where PET-MAD's path was highest, and with springs on any other bond within the adsorbate that was about to part.", "reaction_energy_eV": {"rev-vdW-DF2": -1.65, "r²SCAN+rVV10": -1.96, "optB88-vdW": -1.47, "RPBE": -1.52, "range": "0.49 eV, 30% of their mean size (0.49 eV without RPBE)", "signs": "agree"}, "in_rev-vdW-DF2": {"apart": {"SiH3Cl*": "no bond to the slab", "Cl*": "Cl to 1 Si", "SiH3*": "Si to 2 Ir; H to 1 Ir"}, "along_the_path": {"top": {"eV_against_the_top_on_the_structures_mesh": 0.0, "parting_Si1–Cl5_Å": 2.1, "bonded": "no bond to the slab"}, "after": {"eV_against_the_top_on_the_structures_mesh": -1.92, "parting_Si1–Cl5_Å": 3.62, "bonded": "Si to 2 Ir; H to 1 Ir; Cl to 1 Si"}}, "at_the_top": {"bonds_to_the_slab_Å": "none, and the nearest contact is 2.02 Å", "own_bonds_Å": {"Si1–H2": 1.53, "Si1–H3": 1.49, "Si1–H4": 1.48, "Si1–Cl5": 2.1}, "bader_charge_e": 0.02, "bader_charges_e": {"Si1": 2.62, "H2": -0.6, "H3": -0.63, "H4": -0.64, "Cl5": -0.73}, "work_function_eV": {"clean": 4.95, "with_it": 4.69}, "largest_move_of_a_slab_atom_Å": 0.12, "wavenumbers_cm-1": "34 41 59 85 106 309 470 570 623 816 859 908 1861 2161 2214", "structure_Å": "Si1 0.00 0.00 2.55; H2 0.41 -0.90 1.39; H3 0.60 -0.53 3.81; H4 0.31 1.43 2.34; Cl5 -2.08 -0.23 2.79"}}, "notes": ["SiH3Cl* is taken as it lands from the gas, with no full bond from its Si to the slab. A form with one may be much lower, and may be the one in which it lands on another face.", "Past the top further bonds part, to give SiH2* + Cl* + H*, so the path doesn't end at the equation's products, and any backward rate follows only from detailed balance.", "In RPBE the reactant lies above the free molecule at this structure, so that method's rates here mean little.", "In r²SCAN+rVV10 the top lies below the reactants or the products, so the barrier is only the rise to the higher of those."], "run_times": ["a search for a fragment's poses with the learned potential PET-MAD (101 atoms): 256 s on 16 vCPUs (Intel Xeon).", "a search for a step's saddles with the learned potential PET-MAD (101 atoms): 2,793 s on 16 vCPUs (Intel Xeon).", "rev-vdW-DF2 search for a saddle and its ends in our DFT code, with the learned potential PET-MAD choosing the steps, 2 runs (101 atoms): 362 to 980 s each on 16 vCPUs (AMD EPYC).", "rev-vdW-DF2 relaxation of a slab in our DFT code (96 atoms): 55 s on 16 vCPUs (AMD EPYC).", "rev-vdW-DF2 single point on a slab in our DFT code, with a search for lower electronic states, 3 runs (96 to 101 atoms): 29 to 271 s each on 16 vCPUs (AMD EPYC).", "r²SCAN+rVV10 single point on a slab in our DFT code, with a search for lower electronic states, 2 runs (96 to 101 atoms): 116 to 211 s each on 16 vCPUs (AMD EPYC, Intel Xeon).", "optB88-vdW single point on a slab in our DFT code, with a search for lower electronic states, 2 runs (96 to 101 atoms): 31 to 54 s each on 16 vCPUs (AMD EPYC, Intel Xeon).", "RPBE single point on a slab in our DFT code, with a search for lower electronic states, 2 runs (96 to 101 atoms): 21 to 47 s each on 16 vCPUs (AMD EPYC, Intel Xeon).", "searches for saddles and their ends with a learned potential, and not DFT (101 atoms): 17 s on one shared H100.", "rev-vdW-DF2 force constants of an adsorbate by finite differences in our DFT code (101 atoms): 801 s on 16 vCPUs (Intel Xeon)."]}